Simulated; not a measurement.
{"formula": "TiW3", "space_group": "Immm", "property": "electron–phonon coupling and superconductivity", "method": {"name": "Harmonic phonons and their coupling to the electrons by linear response in r²SCAN, without spin–orbit coupling, and then the isotropic Eliashberg equations, with an assumed μ* of 0.13, the conventional value (arXiv:cond-mat/9604124), which we take at the phonons' root mean square energy", "program": "dft", "known_error": "In our tests on 39 superconductors it gave 0.3 to 5.5 times the measured transition temperature, and typically 1.3 times, on 20 its λ was typically 1.5 times the value inferred from experiment, and a few metals that hardly superconduct, or don't, got transitions of up to 12 K."}, "notes": ["The mesh of phonons stands for a supercell 11 Å wide. The electrons' smearing of 0.4 eV, with which the phonons were calculated, can hide a weak charge-density wave. For the sums over the Fermi surface, the phonons and their coupling were interpolated onto a much denser mesh.", "Spin–orbit coupling is left out, which may matter with W.", "A transition temperature of zero means that none was found down to 0.1 K.", "Our own script gets the gap at 0 K, which is Δ and not 2Δ, from the isotropic transition by Mitrović's fit, the coherence length from that gap, and the penetration depth from λ and the plasma energy, as means over directions for a crystal without defects."], "caution": "Some of these results are doubtful; see the notes after them.", "structure": {"cell": {"a": 3.159, "b": 4.448, "c": 9.016}, "sites": [["Ti", "2a", 0, 0, 0], ["W", "2c", 0.5, 0.5, 0], ["W", "4j", 0.5, 0, 0.2562]], "relaxed_in": "r²SCAN", "starting_structure": "a calculated one, made by putting other elements into a structure from the Materials Project or the Crystallography Open Database and relaxing it with the learned potential PET-OMat"}, "values": {"electron_phonon_coupling_lambda": 0.37, "lambda_by_the_element_that_moves": {"Ti": 0.11, "W": 0.26}, "three_lowest_branches_share_of_lambda_percent": 33, "most_strongly_coupled_share_of_the_zone_that_gives_half_of_lambda_percent": 38, "superconducting_temperature_K": 0.17, "superconducting_temperature_at_other_mu_star_K": {"0.10": 0.5, "0.16": 0}, "superconducting_temperature_anisotropic_K": 0.26, "superconducting_temperature_by_mcmillans_formula_K": 0.21, "superconducting_temperature_by_allen_and_dynes_formula_K": 0.21, "superconducting_gap_meV": 0.026, "london_penetration_depth_nm": 40, "coherence_length_nm": 3000, "sommerfeld_coefficient_with_phonon_enhancement_mJ_per_K2_per_mol_of_formula_units": 9.8, "states_of_both_spins_at_fermi_level_per_eV_per_atom": 0.76, "plasma_energy_eV": 5.8, "root_mean_square_fermi_speed_1e6_m_per_s": 0.52, "coupling_weighted_logarithmic_mean_phonon_energy_meV": 19, "coupling_weighted_root_mean_square_phonon_energy_meV": 23, "lambda_times_mean_square_phonon_energy_meV2": 200, "phonon_energy_below_which_half_of_lambda_lies_meV": 20, "highest_phonon_energy_meV": 38}, "ground_state": {"method": "r²SCAN", "program": "dft", "energy_above_hull_meV_per_atom": 23, "magnetic_order": "none"}, "notes_on_the_results": {"notes": ["The anisotropic transition temperature is from equations that let the gap vary over the Fermi surface, and follow the density of states away from the Fermi level. At a quarter of that temperature, the middle 90% of the states at the Fermi level have gaps of 0.020 to 0.052 meV, a spread of 91% of their mean. With a transition under 1 K, that spread is unsure, and isn't among the values.", "With an eighth of the points on the mesh for the Fermi surface, λ comes out 1% lower, and the transition within 0.1 K. The full mesh's density of states is within 3% of the converged one. The phonons' own mesh wasn't refined. At q = (0, 0.5, 0.5) and q = (0.5, 0, 0.5) in the reciprocal axes of the cell that is given, where a distortion would double the primitive cell, the phonons are merely interpolated, so an instability there could be missed."]}, "run_times": {"this_property": ["r²SCAN single point (4 atoms, 135 k-points): 4 s on 4 vCPUs (Intel Xeon 6975P-C).", "r²SCAN relaxation (4 atoms, 576 k-points, 5 steps): 7 s on 4 vCPUs (AMD EPYC).", "r²SCAN relaxation (4 atoms, 3,456 k-points, 4 steps): 12 s on 16 vCPUs (AMD EPYC).", "r²SCAN DFPT electron–phonon coupling with its ground state, Boltzmann resistivity and Eliashberg equations (4 atoms, 864 k-points, 32-point q-mesh, 16,384-point fine k- and q-mesh): 34 min on 60 vCPUs (AMD EPYC).", "Together these used 34 vCPU-hours."]}}